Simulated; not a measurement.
{"film": "amorphous InGaZnO₄", "defect": "one added H", "method": "Plane-wave PAW DFT in VASP 6.6.1, with the potentials In_d, Ga_d_GW, Zn, O and H, at 450 eV, in a periodic amorphous cell of about 72 metal atoms, made self-consistent at the one k-point (¼, ¼, ¼). Each run begins with a rough one in PBEsol, which in a charged cell gives a BRMIX warning, as it starts from neutral atoms. Every run is a single point at a structure that r²SCAN relaxed in our DFT code, in a cell that a learned potential had quenched. A defect's structure is a minimum from a search about one site. It needn't be the lowest there, nor its charge the stable one. The cell has one defect for about 100 O, and a uniform background cancels any charge. Its O are matched to the perfect film's by the least movement, which also names any vacant site, and a distance from the defect is from the nearest of that site and its H. r²SCAN and LAK are meta-GGAs, and HSE06 is a screened hybrid. A shift is a core electron's binding energy, as XPS sees it, less its element's mean in the perfect cell. An initial-state shift has no hole, and is that of the depth of r²SCAN's 1s level, for the metals too. A shift with the hole comes from the cost in total energy of taking an electron from one atom's O 1s, In 3d, Ga 2p or Zn 2p shell and out of the cell, while the valence electrons relax, without spin, and the atoms and the other core electrons are held. That cost less the 1s level's depth is set against its mean over eight O, or two atoms of that metal, drawn at random from the perfect cell, and the difference is added to the initial-state shift. A defect's cell is aligned with the perfect one on the levels of the half of the atoms that lie furthest from the defect. The atoms described are any hydroxyl's O, the nearest metal to any H on metal and, where electrons are trapped, the nearby metal or pair of metals whose spheres gain most s electrons in r²SCAN. Beside an H, those must also match the metals that hold the electrons in our DFT code. If that leaves no O or no metal, the most changed one is added, which is that within 4 Å whose 1s level the defect moves most, up or down. In, Ga and Zn count as bonded to O within 2.65, 2.35 and 2.5 Å, and to H within 2.45, 2.2 and 2.25, and H to O within 1.3.", "film's_making": "The film is modelled by 8 cubic, periodic and stoichiometric cells of 168 atoms, with no surface and no hydrogen of their own. A learned potential cooled each from a melt, at 10 K/ps from 1,900 to 700 K, at no pressure. r²SCAN relaxed the cells to zero pressure, though a cube keeps a shear stress of about 1 GPa, and aged them: it put a vacancy (neutral, and +2) or a proton at each O, or a hydride beside each metal atom, relaxed, undid that and relaxed again, and kept any form that was over 0.04 eV lower with no O–O or metal–metal bond. A wider search can still find lower ones. A sputtered or ALD film isn't made so, and its structure may differ.", "known_errors": "An initial-state shift can have the wrong sign beside a defect: in our first 450 or so defects, r²SCAN's hole added 0.4 to 1.0 eV at a hydroxyl, and took 0.3 to 1.0 eV from a metal with trapped electrons, 0.2 ± 0.1 from a hydride's metal and 0.1 ± 0.2 from an O beside a vacancy. Beside a charged defect that was alone, with no free carriers, the shifts would be roughly 0.2 eV higher for each positive charge and lower for each negative one, which can be 100% of them, and that isn't added. The few drawn atoms leave the zero of the shifts with a hole unsure by about 0.04 eV, or 8% of a shift of 0.5 eV. In five defects' cells, a cutoff of 600 eV or four k-points moved r²SCAN's shifts by at most 0.01 eV, or 2% of their mean size. Between gases, such shifts were within about 5% of those of PySCF with all electrons, though each metal had only two or three gases. No larger cell was tried, and no second code has repeated a film.", "lab_check": "Against hydroxyls' measured O 1s shifts in eight crystalline hydroxides and oxyhydroxides, r²SCAN's were 14% (0.16 eV) off on average, mostly too small, which passes our bar of 25%. LAK's and HSE06's were 12% off. In amorphous InGaZnO₄, ZnGa₂O₄ and ZnAl₂O₄, seven separations of O 1s from a metal's line, less the same in that metal's own oxide, were 92% (0.23 eV) off in r²SCAN, which misses that bar, though the sources themselves scatter by 0.1 to 0.3 eV. The shifts of metal–metal bonds in GaSe and InSe had the right sign and were 33% too small, but are too few for a test. No shift at a vacancy or a hydride was checked.", "series": "XPS shifts: added H atoms in amorphous InGaZnO₄", "cell": {"name": "cell 8, site 160", "atoms_with_no_defect": "In24 Ga24 Zn24 O96", "side_Å": 12.92, "film's_density_g/cm³": 5.84}, "charge": "−1", "hydrogen_is": "a hydroxyl", "atoms_within_4_Å_of_the_defect_or_described_below,_by_their_numbers_in_this_cell,_xyz_in_Å": "H 168: 0.00 0.00 0.00; O 103: 0.02 0.72 0.68; O 135: 0.19 -1.06 -1.30; Zn 52: -0.05 2.27 -0.78; Zn 58: 1.21 -2.11 0.01; Zn 53: 1.57 0.24 1.89; In 15: -2.35 0.76 1.00; O 160: 0.99 -1.71 1.91; Ga 25: 1.37 -0.03 -2.42; O 95: 0.18 1.41 -2.55; O 154: -1.83 2.37 -0.19; Zn 50: -0.79 -1.66 2.67; O 159: -2.41 -1.08 1.94; Ga 36: -0.85 -2.31 -2.30; O 84: 2.84 0.85 -1.63; O 153: -3.36 -0.26 -0.67; O 149: 3.21 0.93 1.02; O 130: -0.09 -3.58 -0.71; O 165: 3.16 -1.93 -0.31; Zn 49: -2.83 0.22 -2.42; O 138: -1.53 -0.71 -3.50; O 73: 1.46 3.38 -1.26; Zn 66: 3.01 2.49 -0.32; O 128: 1.32 2.31 2.94; In 11: 1.95 -2.37 -3.53", "about_this_form": ["Its H is bonded as at charge +1, and metals nearby trap the two further electrons. Except in Ga-rich films with no In, such forms nearly always lie over their site's form at +1 in HSE06, even with the Fermi level at the conduction edge.", "The film doesn't go back once this defect is undone, so its changes include a lasting rearrangement."], "atoms": [{"line": "O 1s of atom 103", "is": "a hydroxyl's O", "neighbours_(and_how_many_O_each_metal_has)": "Zn at 2.02 Å (5 O), Zn at 2.14 Å (4 O), In at 2.40 Å (6 O); H at 0.989 Å", "from_the_defect_Å": 0.99, "in_the_perfect_film": "Zn at 1.93 Å (5 O), Zn at 1.96 Å (4 O), Zn at 2.13 Å (4 O), In at 2.36 Å (6 O)", "moved_from_there_Å": 0.25, "initial-state_shift_in_r²SCAN_eV": 0.42, "of_which_the_change_from_the_perfect_film_eV": 0.91, "shift_with_the_hole_eV": {"r²SCAN": 0.8, "LAK": 0.91, "HSE06": 0.77}}, {"line": "In 3d of atom 11", "is": "a metal with a share of the trapped electrons", "neighbours": "O at 2.08, 2.13 and 2.15 Å; nearest metal Ga at 2.66 Å", "from_the_defect_Å": 4.68, "in_the_perfect_film": "O at 2.02, 2.10, 2.10, 2.10 and 2.40 Å; nearest metal Ga at 3.17 Å", "moved_from_there_Å": 0.79, "s_electrons_gained_in_r²SCAN": 0.14, "initial-state_shift_in_r²SCAN_eV": 0.18, "of_which_the_change_from_the_perfect_film_eV": 0.53, "shift_with_the_hole_eV": {"r²SCAN": -0.24, "LAK": -0.29, "HSE06": -0.26}}, {"line": "Ga 2p of atom 25", "is": "a metal with a share of the trapped electrons", "neighbours": "O at 1.87, 1.88 and 1.93 Å; nearest metal In at 2.66 Å", "from_the_defect_Å": 2.78, "in_the_perfect_film": "O at 1.80, 1.82, 1.83 and 1.90 Å; nearest metal Ga at 2.99 Å", "moved_from_there_Å": 1.33, "s_electrons_gained_in_r²SCAN": 0.05, "initial-state_shift_in_r²SCAN_eV": 0.29, "of_which_the_change_from_the_perfect_film_eV": 0.49, "shift_with_the_hole_eV": {"r²SCAN": -0.19, "LAK": -0.25, "HSE06": -0.21}}], "other_atoms_within_4_Å": {"columns": "the atom (and its neighbours), its distance from the defect in Å, its initial-state shift in r²SCAN, and the change in that from the perfect film, in eV", "rows": ["O 135 (Ga2Zn) 1.69 0.12 0.05", "Zn 52 (4 O) 2.40 0.01 0.43", "Zn 58 (4 O) 2.44 0.05 0.10", "Zn 53 (5 O) 2.47 0.08 0.10", "In 15 (6 O) 2.67 -0.52 0.04", "O 160 (InZn3) 2.74 0.10 0.42", "O 95 (InGaZn2) 2.92 -0.26 -0.04", "O 154 (In2Zn) 3.00 -0.42 0.20", "Zn 50 (4 O) 3.24 -0.19 0.24", "O 159 (InZn2) 3.27 -0.65 0.04", "Ga 36 (5 O, was 4 O) 3.37 0.21 0.38", "O 84 (Ga2Zn2, was InGaZn) 3.38 -0.34 0.00", "O 153 (In2Zn2) 3.44 -0.13 -0.02", "O 149 (InZn3) 3.49 -0.10 -0.20", "O 130 (Ga2Zn2, was Ga2Zn) 3.65 0.15 0.10", "O 165 (GaZn2) 3.71 -0.41 -0.07", "Zn 49 (4 O) 3.73 0.13 -0.02", "O 138 (InGa2Zn) 3.89 0.17 -0.35", "O 73 (GaZn3) 3.89 0.13 -0.21", "Zn 66 (5 O, was 4 O) 3.92 -0.21 -0.10", "O 128 (InGa2Zn) 3.96 0.39 0.05"]}, "initial-state_shifts_in_r²SCAN_of_the_cell's_95_O_other_than_a_hydroxyl's": {"mean_change_from_the_perfect_film_of_the_13_within_4_Å_eV": 0.0, "greatest_eV": {"here": 0.79, "at_the_same_sites_in_the_perfect_film": 0.99}, "number_over_+0.8_eV": {"here": 0, "at_the_same_sites_in_the_perfect_film": 1}}, "rough_addition_to_the_shifts_beside_the_defect_if_it_were_alone,_with_no_background_or_free_carriers,_as_a_point_charge_in_the_film's_calculated_static_permittivity_eV": -0.2, "mean_seconds_for_one_hole_on_16_vCPUs,_with_the_last_two_starting_from_r²SCAN's_orbitals": {"the start in PBEsol": 196, "r²SCAN": 347, "LAK": 406, "HSE06": 2219}, "run_times": ["r²SCAN ground state, with core levels and field gradients, in VASP, 2 runs (168 to 169 atoms): 492 to 887 s each on 16 vCPUs (AMD EPYC).", "single points with a core hole in r²SCAN, then LAK, then HSE06, in VASP, 3 runs (169 atoms): 2,820 to 3,509 s each on 16 vCPUs (AMD EPYC, Intel Xeon).", "LAK ground state, with core levels and field gradients, in VASP (169 atoms): 713 s on 16 vCPUs (Intel Xeon).", "HSE06 ground state, with core levels and field gradients, in VASP (169 atoms): 4,993 s on 16 vCPUs (AMD EPYC)."]}